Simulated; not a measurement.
{"formula": "Mn2FeAl3", "space_group": "P4/mmm", "property": "vacancy", "of": {"defect": "Al vacancy", "site": ["Al", "2h", 0.5, 0.5, 0.1657], "ends_as": "Fe on Al's site beside a vacancy of Fe", "charge": 0}, "method": {"name": "r²SCAN supercell, relaxed in a fixed cell", "program": "dft", "known_error": "In 25 pure metals the vacancy's energy was 0.3 eV from the measured one on average and up to 1.1 eV off; no alloy or metallic compound was checked, and of magnetic compounds only two oxides, whose O vacancies were 0.3 and 0.9 eV too high."}, "notes": ["It is in a ferrimagnetic supercell of 72 atoms that repeats every 9.8 Å.", "In the compound the chemical potential of Al is at most its element's, and wherever it is lower, the vacancy costs less by as much.", "An element's sites are numbered in the order in which the structure lists them.", "The remaining notes are on the crystal's structure and ground state.", "r²SCAN puts the magnetic metals Cr, Fe and Co too low in energy beside many of their compounds, so one that has been made can seem unstable, most of all where that element is among its competing phases.", "r²SCAN can give a metal moments that are too large, or that the real one lacks, and can choose the wrong order."], "values": {"formation_energy_with_its_atom_put_in_its_element_eV": 1.85, "the_same_with_no_atom_moved_eV": 2.59, "element_as": "fcc Al (space group Fm-3m)", "change_of_net_moment_muB": 1.3}, "structure": {"cell": {"a": 2.717, "c": 10.779}, "sites": [["Mn", "2g", 0, 0, 0.3319], ["Fe", "1a", 0, 0, 0], ["Al", "1d", 0.5, 0.5, 0.5], ["Al", "2h", 0.5, 0.5, 0.1657]], "relaxed_in": "r²SCAN", "starting_structure": "a calculated one from the Alexandria database"}, "ground_state": {"method": "r²SCAN", "program": "dft", "energy_above_hull_meV_per_atom": 17, "magnetic_order": "ferrimagnetic"}, "notes_on_the_results": {"notes": ["Of the sites that DFT relaxed, the cheapest is Al2.", "Relaxing moves the nearest atoms: 4 Fe by between 2.40 Å inwards and 0.08 Å outwards; 4 Mn by 0.03 Å inwards on average; 4 Al by 0.05 Å inwards on average. One Fe atom moves into the empty site and leaves its own, so the defect is an antisite beside a vacancy of Fe. The distances that shorten by 0.4 Å or more, to under 3.6 Å, are 1 Fe–Fe from 3.84 to 2.49 Å, 2 Fe–Mn from 4.49 to 2.74 Å, 1 Fe–Mn from 3.58 to 2.76 Å, 1 Fe–Mn from 5.25 to 2.77 Å and 2 Al–Fe from 4.65 to 2.66 Å.", "A learned potential (PET-OMat) gave DFT its first guesses. It also pushed the atoms around this vacancy to look for other minima, and the lowest that it reached in that way led DFT to the form that counts. Such a search can miss a still lower one. Also relaxed: Al1, 0.47 eV higher (its largest move is Al's 0.04 Å); Al2 from its first guess, 0.66 eV higher (its largest move is Fe's 0.07 Å). That comparison is only on the relaxation's coarser k-points."]}, "run_times": {"this_property": ["The learned potential PET-OMat, relaxations of a supercell with a vacancy (71 atoms, 2 defect positions): 53 s on 16 vCPUs (AMD EPYC).", "r²SCAN relaxation in a fixed cell, 4 runs (18 k-points, spin-polarised): from 78 s (71 atoms, 4 steps) to 2.8 min (71 atoms, 5 steps) on 16 vCPUs (AMD EPYC), summing to 8.5 min.", "r²SCAN single point, 2 runs (6 atoms, spin-polarised): 7 s (216 k-points) and 3.2 min (2,160 k-points) on 4 vCPUs (Intel Xeon).", "r²SCAN single point, 3 runs (71 atoms, spin-polarised): from 63 s (18 k-points) to 11 min (180 k-points) on 16 vCPUs (AMD EPYC), summing to 13 min.", "Together these used 6.3 vCPU-hours.", "Its runs, timed or not, include those on the perfect crystal, but not any shared ones behind its element's energy."]}}